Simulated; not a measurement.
{"formula": "MgCdTe2", "space_group": "P-4m2", "property": "point defect", "of": {"defect": "Mg vacancy"}, "method": {"name": "HSE06 supercell at one k-point, with the atoms held where r²SCAN+rVV10 left them after a search in PBEsol, and corrected for its size", "program": "VASP 6.6.1, with our DFT code for the band gap and the permittivities, and pydefect 0.10.1 for the correction", "known_error": "This sort of defect wasn't checked systematically, but donors' levels deeper than 0.1 eV were 0.3 eV from measured ones on average, and anion vacancies' 0.5 eV; it binds localised holes less deeply than our study in r²SCAN, by up to 2 eV in the widest gaps."}, "notes": ["Charges from +4 to −2 were calculated, in a supercell of 48 atoms whose images lie 12.1 Å apart. There, at one mean-value k-point, away from Γ, VASP relaxed 33 defect structures with PBEsol, and then, with r²SCAN+rVV10, the best at each charge that the defect held. A relaxation stops, often at its first step in the second functional, once it is predicted to gain under 4 meV more in the first or 8 meV in the second, and that gain is counted. One that runs out of steps may have up to 50 meV left. The size correction (after Kumagai and Oba) uses a static permittivity of 8.6 to 8.7 by axis.", "At a charge of 0 or above, the vacancy's holes can bond the anions around it in many ways. So further starting structures brought those anions together, or moved one towards the empty site. The most promising new structures, if any, were also relaxed in r²SCAN+rVV10, and count where it finds them clearly lower. A still lower one isn't ruled out.", "The remaining notes are on the crystal's structure and ground state.", "The gap in r²SCAN+rVV10 is typically 20 to 30% too narrow, by our tests.", "With spin–orbit coupling a gap in r²SCAN+rVV10 is usually too narrow, so it needn't be nearer the real one than the gap without."], "caution": "Some of these results are doubtful; see the notes after them.", "values": {"host_band_gap_eV": 2.37, "stable_charges": [2, 0, -2], "further_charges_may_be_stable": true, "transition_levels": [{"charges": "+2/0", "above_valence_band_eV": 0.48, "below_conduction_band_eV": 1.89}, {"charges": "0/-2", "above_valence_band_eV": 0.88, "below_conduction_band_eV": 1.48}]}, "structure": {"cell": {"a": 4.589, "c": 6.454}, "sites": [["Mg", "1a", 0, 0, 0], ["Cd", "1c", 0.5, 0.5, 0.5], ["Te", "2g", 0, 0.5, 0.2445]], "relaxed_in": "r²SCAN+rVV10", "starting_structure": "a calculated one from the Materials Project"}, "ground_state": {"method": "r²SCAN+rVV10", "program": "our DFT code", "energy_above_hull_meV_per_atom": 3, "magnetic_order": "none"}, "notes_on_the_results": {"notes": ["VASP then ran HSE06 on six of the defect's structures and on the perfect cell, with the atoms held. Those are the states that were stable in r²SCAN or might become so, and the hybrid hasn't tested any other charge. The valence-band top is the perfect cell's highest level, moved by r²SCAN's step from its k-point to the true top, and the gap of 2.4 eV is HSE06's by our DFT code. These values leave out spin–orbit coupling, which narrows the ground state's gap by 0.25 eV.", "As the Fermi level rises through the gap, the defect's charge goes from +2 to 0, then −2. (+2/0) lies 0.48 eV above the valence-band top and 1.89 eV below the conduction-band bottom. It takes more than one electron at once, and there the charge +1 lies at most 0.48 eV higher (which is what a free hole adds to the charge of 0), so the size of any negative U isn't known. (0/−2) lies 0.88 eV above the valence-band top and 1.48 eV below the conduction-band bottom. It takes more than one electron at once, but there the charge −1 lies 0.00 eV higher, so near that a negative U isn't shown.", "Counting from the valence-band top, the study from r²SCAN+rVV10's energies, in the same gap, has (+2/−1) unsettled at 0.36 eV; (−1/−2) at 1.17 eV. That study's energy at a charge of −1 isn't plain r²SCAN's, whose self-interaction tends to spread a carrier. The trapped hole's energy is taken from its orbital, as calculated in the same structure without that carrier.", "At a charge of −2, its 4 nearest Te (at first 2.78 Å away) move about 0.25 Å inwards. At a charge of 0, its 4 nearest Te (at first 2.78 Å away) move by 0.3 to 0.6 Å inwards, and two Te have formed a bond of 2.84 Å. At a charge of +2, one Te atom nearby moves 3.4 Å, into the empty site, and then has 3 Te at 2.93 to 2.99 Å.", "With self-interaction taken out, the study in r²SCAN traps a hole 1.17 eV from the valence-band top, at a charge of −1. Methods can differ by half an eV or more on such a carrier, even on one structure.", "At a charge of +2 it has in effect become Te on Mg's site beside a vacancy of Te. No barrier to that change was calculated, so a plain vacancy may persist, with other levels. Only the nearest neighbours are listed, so longer bonds may be left out."]}, "run_times": {"this_property": ["Our DFT code, r²SCAN single point, 2 runs (4 atoms): 6 s (64 k-points) and 6 s (256 k-points) on 4 vCPUs (AMD EPYC).", "Our DFT code, r²SCAN single point with band energies, 3 runs (4 atoms): from 4 s (245 k-points, bands at 4 k-points) to 9 s (64 k-points, bands at 66 k-points) on 4 vCPUs, summing to 19 s.", "Our DFT code, HSE06 single point with band energies (4 atoms, 64 k-points, bands at 1 k-point): 11 s on 16 vCPUs (AMD EPYC).", "Our DFT code, r²SCAN DFPT Γ-point phonons, permittivity and Born charges with their ground state (4 atoms, 108 k-points, further k-points of its own for the field's response): 1.9 min on 4 vCPUs (Intel Xeon Platinum 8259CL).", "pydefect, finite-size charge corrections, 46 runs: 1 to 4 s each on 4 vCPUs, summing to 1.7 min.", "Its runs, timed or not, include those on the perfect crystal, and the semilocal search for the defect's structures."]}}